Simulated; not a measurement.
{"formula": "GdAl2", "space_group": "Fd-3m", "property": "relaxed structure and ground state", "method": {"name": "r²SCANh", "program": "dft", "in_general": "The crystal is relaxed with density functional theory in a plane-wave PAW code, using r²SCANh, a hybrid of r²SCAN with a tenth of exact exchange, with spin. DFT starts from a learned potential's guess (PET-MAD or PET-OMat) where that lies near the starting structure, and from the starting structure too where the guess goes far. A few collinear magnetic orders are tried wherever a moment survives, and the relaxation keeps the starting symmetry unless such an order lowers it. All this is at 0 K, for perfectly ordered crystals, without zero-point energy, spin–orbit coupling, a Hubbard U or long-range dispersion forces. Here r²SCAN relaxes each crystal first and searches its magnetic orders. r²SCANh then relaxes it again on a coarser k-mesh, and its energy is corrected to the usual mesh by the change that r²SCAN shows between the two. That leaves an error of about 2 meV per atom in an insulator, and up to 20 in a metal. Where both functionals give a crystal no moments and a gap of over 0.15 eV, and r²SCAN shows that the coarser mesh displaces its structure, that is corrected in the same way."}, "notes": ["r²SCANh began from r²SCAN's result, and ran on a coarser k-mesh. Its energy is corrected to the usual mesh by the change that r²SCAN shows between the two, which in a metal leaves it uncertain by 5 to 20 meV per atom."], "values": {"volume_Å3_per_atom": 20.46, "density_g_per_cm3": 5.72, "formation_energy_eV_per_atom": -0.574, "band_gap_eV": 0.0, "magnetic_order": "ferromagnetic", "net_spin_moment_μB_per_formula_unit": 7.41, "largest_atomic_spin_moment_μB": 7.29}, "structure": {"origin_choice": 2, "cell": {"a": 7.889}, "sites": [["Gd", "8a", 0.125, 0.125, 0.125], ["Al", "16d", 0.5, 0.5, 0.5]], "relaxed_in": "r²SCANh", "starting_structure": "a calculated one from the Materials Project", "before_relaxation": {"space_group": "Fd-3m", "origin_choice": 2, "cell": {"a": 7.884}, "sites": [["Gd", "8a", 0.125, 0.125, 0.125], ["Al", "16d", 0.5, 0.5, 0.5]]}}, "notes_on_the_results": {"notes": ["Relaxed GdAl₂: space group Fd-3m, 6 atoms in the primitive cell, 20.46 Å³ per atom, 5.72 g/cm³", "Neighbours: Gd has 12 Al at 3.27 Å and 4 Gd at 3.42 Å. Al has 6 Al at 2.79 Å and 6 Gd at 3.27 Å [icosahedron].", "Formation energy: −0.574 eV per atom, from ferromagnetic hcp Gd (space group P6_3/mmc) and fcc Al (space group Fm-3m).", "Magnetism: ferromagnetic, with a net moment of 7.41 μB per formula unit (μ₀M = 1.407 T). The moments within atomic spheres, whose radii are about 0.4 of each atom's shortest bond and so grow with it, are Gd 7.29, Al −0.05 μB. r²SCAN searched the magnetic orders from six collinear starts, and its best with opposed spins was then relaxed in r²SCANh too. In r²SCANh that lies 11.1 meV per Gd above parallel spins, give or take 60 on these k-meshes, which is too little to rank them. In r²SCAN itself, the best order with opposed spins lies 21 meV per Gd above parallel spins.", "r²SCAN had relaxed the crystal to 20.46 Å³ per atom.", "Band gap (r²SCANh): none, so it is a metal."]}, "run_times": {"this_calculation": ["r²SCAN single point, 10 runs (spin-polarised): from 7 s (12 atoms, 64 k-points) to 21 s (6 atoms, 1,024 k-points) on 4 vCPUs (AMD EPYC), summing to 1.9 min.", "r²SCAN single point, 7 runs (spin-polarised): from 4 s (12 atoms, 256 k-points, light settings) to 34 s (24 atoms, 256 k-points) on 16 vCPUs, summing to 76 s.", "r²SCAN relaxation (6 atoms, 7×7×7 k-mesh, spin-polarised, 4 steps): 17 s on 4 vCPUs (AMD EPYC).", "r²SCAN relaxation, 2 runs (spin-polarised): 8 s (12 atoms, 196 k-points, 5 steps) and 18 s (24 atoms, 90 k-points, 4 steps) on 16 vCPUs (AMD EPYC).", "r²SCANh single point, 4 runs (spin-polarised): from 21 s (6 atoms, 128 k-points) to 2.8 min (12 atoms, 64 k-points) on 16 vCPUs (AMD EPYC), summing to 5.2 min.", "PBEsol+U single point, 4 runs (spin-polarised): from 7 s (6 atoms, 3×3×3 k-mesh) to 9 s (12 atoms, 16 k-points) on 4 vCPUs (AMD EPYC), summing to 32 s.", "PBEsol+U search for the lowest filling of the orbitals, 2 runs (spin-polarised, light settings): 5 s (6 atoms, 3×3×3 k-mesh) and 23 s (12 atoms, 16 k-points) on 4 vCPUs (AMD EPYC).", "r²SCANh relaxation, 2 runs (spin-polarised): 71 s (6 atoms, 128 k-points, 2 steps) and 6.6 min (12 atoms, 64 k-points, 4 steps) on 16 vCPUs.", "Together these used 4.1 vCPU-hours."]}}